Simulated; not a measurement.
{"series": "Capture at the (-1/-2) level of Os on a cation's site, in several hosts", "what_changes": "the host", "about": "These values are gathered from the members' own records, and the series may have further members that aren't given here. A pair of members is compared in the methods that have both. The methods disagree on it if two put it in opposite orders, each by more than any stated margin, and it's otherwise too close to tell if one is within that margin. Signs are counted likewise. A percentage is null where the mean size is within the margin. Agreement between methods doesn't show that they're right.", "quantities": [{"quantity": "the level above the valence band, in eV", "methods_and_checks": ["DFT, in supercells of 120 to 224 sites, with the screened hybrid HSE06, r²SCAN with 1/ε∞ of exact exchange (DD-r²SCAN), the middle-range hybrid HISS and plain r²SCAN. Each has its own band edges and its own curves, along the line between the two charges' minima. A small v is a vacancy. HSE06's levels passed their lab check, missing 55 measured ones, mostly in Si, Ge and GaN, by 0.13 eV on average (10% of the gap), while HISS's and r²SCAN's failed it. HSE06's differences within a host missed by 0.14 eV, nearly their own mean size, its only three in oxides were about 0.4 eV too shallow, and no gate oxide or silicon nitride was checked."], "members": [{"member": "Os_Ga in zinc-blende GaP", "note": "Its own record has further notes.", "HISS": 2.2, "r²SCAN": 1.69}, {"member": "Os_Ti in tetragonal SrTiO₃", "note": "Its own record has further notes.", "HSE06": 3.04, "DD-r²SCAN": 3.29, "HISS": 3.79, "r²SCAN": 2.14}, {"member": "Os_Ti in rutile TiO₂", "note": "Its own record has further notes.", "HSE06": 3.04, "DD-r²SCAN": 3.07, "HISS": 3.87, "r²SCAN": 2.08}, {"member": "Os_Zr in monoclinic ZrO₂", "note": "Its own record has further notes.", "HSE06": 4.41, "DD-r²SCAN": 4.9, "HISS": 5.23, "r²SCAN": 3.62}, {"member": "Os_Al in wurtzite AlN", "note": "Its own record has further notes.", "HSE06": 4.54, "DD-r²SCAN": 4.94, "HISS": 5.08, "r²SCAN": 3.89}, {"member": "Os_Hf in monoclinic HfO₂", "note": "Its own record has further notes.", "HSE06": 4.62, "DD-r²SCAN": 5.16, "HISS": 5.4, "r²SCAN": 3.81}]}, {"quantity": "the mean of the two charges' relaxation energies, in eV", "methods_and_checks": ["DFT, in supercells of 120 to 224 sites, with the screened hybrid HSE06, r²SCAN with 1/ε∞ of exact exchange (DD-r²SCAN), the middle-range hybrid HISS and plain r²SCAN. Each has its own band edges and its own curves, along the line between the two charges' minima. A small v is a vacancy. These missed their lab check: 20 in HSE06, mostly in GaN, were too large by 0.17 eV on average (53% of their mean), as an offset and not a factor, though changes within a host were good to 28%."], "members": [{"member": "Os_Ga in zinc-blende GaP", "note": "Its own record has further notes.", "HSE06": 0.16, "DD-r²SCAN": 0.15, "HISS": 0.17, "r²SCAN": 0.14}, {"member": "Os_Ti in tetragonal SrTiO₃", "note": "Its own record has further notes.", "HSE06": 0.55, "DD-r²SCAN": 0.55, "HISS": 0.62, "r²SCAN": 0.45}, {"member": "Os_Ti in rutile TiO₂", "note": "Its own record has further notes.", "HSE06": 0.49, "DD-r²SCAN": 0.46, "HISS": 0.59, "r²SCAN": 0.38}, {"member": "Os_Zr in monoclinic ZrO₂", "note": "Its own record has further notes.", "HSE06": 1.05, "DD-r²SCAN": 1.08, "HISS": 1.11, "r²SCAN": 0.94}, {"member": "Os_Al in wurtzite AlN", "note": "Its own record has further notes. HISS's rests on an extended curve.", "HSE06": 1.18, "DD-r²SCAN": 1.19, "HISS": 1.31, "r²SCAN": 1.1}, {"member": "Os_Hf in monoclinic HfO₂", "note": "Its own record has further notes.", "HSE06": 1.08, "DD-r²SCAN": 1.1, "HISS": 1.1, "r²SCAN": 1.01}], "agreement": {"margin": 0.03, "all methods": {"on_each_member's_sign": {"agree": 6, "disagree": 0}, "on_each_pair's_order": {"agree": 13, "disagree": 0, "too_close_to_tell": 2}}, "DD-r²SCAN against HSE06": {"on_each_member's_sign": {"agree": 6, "disagree": 0}, "on_each_pair's_order": {"agree": 14, "disagree": 0, "too_close_to_tell": 1}, "mean_difference": 0.00333, "mean_absolute_difference_as_percent_of_the_mean_size": 2.2, "mean_absolute_difference_in_changes_between_members_as_percent_of_their_mean_size": 5.4}, "HISS against HSE06": {"on_each_member's_sign": {"agree": 6, "disagree": 0}, "on_each_pair's_order": {"agree": 13, "disagree": 0, "too_close_to_tell": 2}, "mean_difference": 0.065, "mean_absolute_difference_as_percent_of_the_mean_size": 8.6, "mean_absolute_difference_in_changes_between_members_as_percent_of_their_mean_size": 11.5}, "r²SCAN against HSE06": {"on_each_member's_sign": {"agree": 6, "disagree": 0}, "on_each_pair's_order": {"agree": 14, "disagree": 0, "too_close_to_tell": 1}, "mean_difference": -0.0817, "mean_absolute_difference_as_percent_of_the_mean_size": 10.9, "mean_absolute_difference_in_changes_between_members_as_percent_of_their_mean_size": 8.0}}}, {"quantity": "the classical barrier to capturing an electron, in eV, where the level is in the gap and the curves give one under 2.5", "methods_and_checks": ["DFT, in supercells of 120 to 224 sites, with the screened hybrid HSE06, r²SCAN with 1/ε∞ of exact exchange (DD-r²SCAN), the middle-range hybrid HISS and plain r²SCAN. Each has its own band edges and its own curves, along the line between the two charges' minima. A small v is a vacancy. These missed their lab check: half of 16 in HSE06 were 0.12 to 2.3 eV where the measured activation energy is under 0.09, so a high one doesn't show that the real capture is slow."], "members": [{"member": "Os_Ga in zinc-blende GaP", "note": "Its own record has further notes.", "HSE06": 0.04, "HISS": 0.06, "r²SCAN": 0.0}, {"member": "Os_Ti in tetragonal SrTiO₃", "note": "Its own record has further notes.", "HSE06": 0.03, "DD-r²SCAN": 0.0, "HISS": 0.05, "r²SCAN": 0.05}, {"member": "Os_Ti in rutile TiO₂", "note": "Its own record has further notes.", "HSE06": 0.01, "DD-r²SCAN": 0.0, "HISS": 0.03, "r²SCAN": 0.04}, {"member": "Os_Zr in monoclinic ZrO₂", "note": "Its own record has further notes.", "HSE06": 0.0, "DD-r²SCAN": 0.01, "HISS": 0.0, "r²SCAN": 0.05}, {"member": "Os_Al in wurtzite AlN", "note": "Its own record has further notes.", "HSE06": 0.02, "DD-r²SCAN": 0.03, "HISS": 0.0, "r²SCAN": 0.03}, {"member": "Os_Hf in monoclinic HfO₂", "note": "Its own record has further notes.", "HSE06": 0.0, "DD-r²SCAN": 0.06, "HISS": 0.01, "r²SCAN": 0.01}]}, {"quantity": "the classical barrier to capturing a hole, in eV, where the level is in the gap and the curves give one under 2.5", "methods_and_checks": ["DFT, in supercells of 120 to 224 sites, with the screened hybrid HSE06, r²SCAN with 1/ε∞ of exact exchange (DD-r²SCAN), the middle-range hybrid HISS and plain r²SCAN. Each has its own band edges and its own curves, along the line between the two charges' minima. A small v is a vacancy. These missed their lab check: half of 16 in HSE06 were 0.12 to 2.3 eV where the measured activation energy is under 0.09, so a high one doesn't show that the real capture is slow."], "members": [{"member": "Os_Ga in zinc-blende GaP", "note": "Its own record has further notes. HSE06's is over 2.5."}, {"member": "Os_Ti in tetragonal SrTiO₃", "note": "Its own record has further notes. HSE06's is over 2.5. r²SCAN's rests on an extended curve."}, {"member": "Os_Ti in rutile TiO₂", "note": "Its own record has further notes. HSE06's is over 2.5."}, {"member": "Os_Zr in monoclinic ZrO₂", "note": "Its own record has further notes. HSE06's is over 2.5. r²SCAN's rests on an extended curve."}, {"member": "Os_Al in wurtzite AlN", "note": "Its own record has further notes. HSE06's is over 2.5."}, {"member": "Os_Hf in monoclinic HfO₂", "note": "Its own record has further notes. HSE06's is over 2.5. r²SCAN's rests on an extended curve."}]}]}